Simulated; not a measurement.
{"formula": "CaCo2GeAs", "space_group": "I4mm", "property": "relaxed structure and formation energy", "method": {"name": "r²SCAN", "program": "dft", "known_error": "On magnetic metals in our tests, it missed measured formation enthalpies by 0.08 eV per atom and volumes by 2% on average. Its competing phases and elements may have used any of our builds. Put on one zero, their energies agreed within 0.13 meV per atom in nine of ten, but about one magnetic run in fifty ended in another state."}, "notes": ["A learned potential took the relaxation's first steps, and DFT finished it. No distortion of lower symmetry was looked for, except any that an order of spins or orbitals brings, so the crystal may be unstable against one.", "The hull is built from a list of measured and predicted phases of these elements, in the same method. Most of those were relaxed by a learned potential and then loosely by DFT, which in a few left the potential's cell as it was.", "In our tests the cohesive energies of 22 transition metals missed by 0.4 eV per atom on average, and a compound carries its elements' errors in proportion.", "The states at the Fermi level are averaged over about 0.1 eV.", "Our list of phases has no other structure of this formula, so none was compared.", "r²SCAN puts the magnetic metals Cr, Fe and Co too low in energy beside many of their compounds, so one that has been made can seem unstable, most of all where that element is among its competing phases. In our tests, the formation energies of CoSb, Co₂P, Zr₂Co, HfCo₂, FeGe, FeSi and Cr₃Si lay about 0.1 to 0.2 eV per atom above measured ones, but those of Pt's alloys with Cr or Fe (CrPt₃, FePt, FePt₃ and Fe₃Pt) lay about as far below.", "r²SCAN can give a metal moments that are too large, or that the real one lacks, and can choose the wrong order."], "caution": "Some of these results are doubtful; see the notes after them.", "values": {"formation_energy_eV_per_atom": -0.509, "energy_above_hull_meV_per_atom": 48, "cohesive_energy_eV_per_atom": 4.17, "band_gap_eV": 0.0, "states_at_fermi_level_per_eV_per_atom": 0.48, "unenhanced_sommerfeld_coefficient_mJ_per_K2_per_mol_of_atoms": 1.12, "density_g_per_cm3": 6.28, "volume_Å3_per_atom": 16.14, "magnetic_order": "antiferromagnetic", "kind_of_order_is_decided_in_this_method": true, "net_moment_μB_per_formula_unit": 0.0, "dimensions_of_bonding": 3, "is_polar": true, "nearest_neighbours_Å": {"Co–As": 2.32, "Co–Ge": 2.32, "Ca–As": 3.12}, "neighbours": {"Ca": "4 As at 3.12 Å and 4 Ge at 3.13 Å [1 more As at 3.74 Å]", "Co": "2 As at 2.32 Å, 2 Ge at 2.32 Å and 4 Co at 2.82 Å", "Ge": "4 Co at 2.32 Å, 1 As at 2.72 Å and 4 Ca at 3.13 Å [1 more Ca at 3.72 Å]", "As": "4 Co at 2.32 Å, 1 Ge at 2.72 Å and 4 Ca at 3.12 Å"}, "shortest_distances_of_other_pairs_Å": {"Ca–Co": 3.22, "Ca–Ca": 3.98, "Ge–Ge": 3.98}, "lowest_mixture_of_other_formulas": [{"formula": "CaAs", "space_group": "P-62m", "share_of_atoms": 0.4, "formation_energy_eV_per_atom": -1.288, "structure_is_from": "the Materials Project"}, {"formula": "CoGe", "space_group": "Pnma", "share_of_atoms": 0.4, "formation_energy_eV_per_atom": -0.104, "structure_is_by_analogy": true}, {"formula": "Co", "share_of_atoms": 0.2}], "energy_above_that_mixture_meV_per_atom": 48}, "structure": {"cell": {"a": 3.982, "c": 10.182}, "sites": [["Ca", "2a", 0, 0, 0], ["Co", "4b", 0, 0.5, 0.2485], ["Ge", "2a", 0, 0, 0.3655], ["As", "2a", 0, 0, 0.6324]], "relaxed_in": "r²SCAN", "before_relaxation": {"source": "a calculated one from the Open Quantum Materials Database", "space_group": "I4mm", "cell": {"a": 3.975, "c": 10.29}, "sites": [["Ca", "2a", 0, 0, 0], ["Co", "4b", 0, 0.5, 0.2488], ["Ge", "2a", 0, 0, 0.3685], ["As", "2a", 0, 0, 0.6299]]}}, "notes_on_the_results": {"notes": ["Through its 4 As, Ca shares edges with 4 Ca, and corners with 4 Ca (Ca–As–Ca 129°). That count leaves out Co and Ge.", "The formation energy is relative to fcc Ca, ferromagnetic fcc Co (lower in r²SCAN than its usual form), diamond Ge and black As (not its usual form).", "In its magnetic order, a distortion strains the crystal by up to 1.3%, which is averaged out in the structure that is given."]}, "run_times": {"relaxation_and_ground_state": ["The learned potential PET-OMat, first guess at the structure, which DFT may not use (5 atoms): 7 s on 4 vCPUs (Intel Xeon).", "r²SCAN single point, 10 runs: from 7 s (5 atoms, 576 k-points, light settings) to 31 s (10 atoms, 288 k-points, spin-polarised, light settings) on 4 vCPUs (AMD EPYC), summing to 3.3 min.", "r²SCAN single point, 6 runs (spin-polarised): from 17 s to 83 s (both of those: 20 atoms, 144 k-points, light settings) on 16 vCPUs (AMD EPYC), summing to 3.4 min.", "r²SCAN relaxation (5 atoms, 512 k-points, spin-polarised, 5 steps): 34 s on 4 vCPUs (AMD EPYC).", "r²SCAN relaxation, 2 runs (10 atoms, 240 k-points, spin-polarised, 6 steps): 21 to 26 s each on 16 vCPUs (AMD EPYC).", "r²SCAN single point (5 atoms, 576 k-points, spin-polarised, light settings): 63 s on 4 vCPUs (AMD EPYC).", "r²SCAN single point with band energies (10 atoms, 600 k-points, bands at 252 k-points, spin-polarised): 52 s on 16 vCPUs (AMD EPYC).", "Together these used 1.7 vCPU-hours."]}}